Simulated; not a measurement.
{"formula": "Ta4Pd3S16", "space_group": "C2/m", "property": "band gap", "method": {"name": "HSE06, without phonons or spin–orbit coupling, but for the values that name the coupling", "program": "dft", "known_error": "In our tests HSE06 closed several narrow gaps, of up to 0.3 eV, and an optical one of 0.75 eV. A zero can also be false where the real crystal has a lower symmetry."}, "notes": ["The calculation keeps the crystal's symmetry, so it could miss a gap that needs orbitals or charges to order, or atoms to pair."], "caution": "The crystal's structure or ground state is in some doubt; see the notes after the results.", "values": {"band_gap_eV": 0.0, "band_gap_with_spin_orbit_eV": 0.0}, "structure": {"cell": {"a": 19.388, "b": 3.41, "c": 15.664, "beta": 120.19}, "sites": [["Pd", "2a", 0, 0, 0], ["Pd", "4i", 0.1638, 0, 0.7064], ["Ta", "4i", 0.2814, 0, 0.4139], ["Ta", "4i", 0.4193, 0, 0.1466], ["S", "4i", 0.0149, 0, 0.2628], ["S", "4i", 0.1176, 0, 0.9877], ["S", "4i", 0.1137, 0, 0.5292], ["S", "4i", 0.1838, 0, 0.8699], ["S", "4i", 0.2299, 0, 0.2453], ["S", "4i", 0.3146, 0, 0.5995], ["S", "4i", 0.4302, 0, 0.3144], ["S", "4i", 0.4584, 0, 0.8778]], "relaxed_in": "r²SCAN+rVV10", "starting_structure": "a guess, made by putting other elements into another crystal's structure, and relaxing or resizing it with learned potentials"}, "ground_state": {"method": "r²SCAN+rVV10", "program": "dft", "energy_above_hull_meV_per_atom": 60, "band_gap_eV": 0.0, "band_gap_with_spin_orbit_eV": 0.0, "magnetic_order": "none"}, "notes_on_the_results": {"notes": ["The valence and conduction bands overlap, by at least 0.07 eV.", "When HSE06 is made self-consistent with spin–orbit coupling, any gap is still under 0.05 eV.", "The remaining notes are on the crystal's structure and ground state.", "The ground state's bands, in r²SCAN+rVV10, touch or overlap only slightly, and that functional can close a real gap."]}, "run_times": {"this_property": ["HSE06 single point with band energies (23 atoms, 45 k-points, bands at 8 k-points): 53 s on 32 vCPUs (Intel Xeon).", "HSE06 single point (23 atoms, 45 k-points): 23 s on 32 vCPUs (AMD EPYC).", "HSE06+SOC single point with band energies (23 atoms, 45 k-points, bands at 3 k-points): 19 min on 8 vCPUs (Intel Xeon).", "Together these used 3.2 vCPU-hours."]}}